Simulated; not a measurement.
{"series": "The ions of Mo(NtBu)ₙ(NMe2)2, in the gas", "what_changes": "the number of NtBu ligands, n", "about": "These values are gathered from the members' own records, and the series may have further members that aren't given here. A pair of members is compared in the methods that have both. The methods disagree on it if two put it in opposite orders, each by more than any stated margin, and it's otherwise too close to tell if one is within that margin. Signs are counted likewise. A percentage is null where the mean size is within the margin. Agreement between methods doesn't show that they're right.", "quantities": [{"quantity": "the vertical ionisation energy, in eV", "methods_and_checks": ["Single points in PySCF, in a triple-zeta basis with diffuse functions (quadruple zeta for CCSD(T)), on ωB97X-D3(BJ) structures, with a shared spin–orbit shift and, unless the value is vertical, zero-point energy. A member may never have been made. The check that follows covers only the members that are marked as within it. On 24 measured vertical ionisation energies of transition metals' compounds (d⁰ and d¹⁰ halides and oxides, metallocenes and two carbonyls), ωB97M-V is off by a mean of 0.22 eV (2.3%), which passes the limit of 5% that was set beforehand, as do its trends."], "members": [{"member": "Mo(NMe2)2", "note": "In the reference determinant of CCSD(T), Mo(NMe2)2⁺ at the neutral's structure is a mixture of spins (⟨S²⟩ is 4.17, against 3.75 for a pure quartet), which makes CCSD(T) and B2GP-PLYP-D3(BJ) less sure.", "ωB97M-V": 6.53, "PBE0-D3(BJ)": 6.42, "r²SCAN-D4": 6.36, "B2GP-PLYP-D3(BJ)": 6.68, "CCSD(T)": 6.54}, {"member": "Mo(NtBu)(NMe2)2", "note": "The methods disagree on the spin of Mo(NtBu)(NMe2)2: the triplet is lower in PBE0-D3(BJ), by up to 0.02 eV. The relaxed Mo(NtBu)(NMe2)2 is taken as the singlet in every method.", "ωB97M-V": 5.71, "PBE0-D3(BJ)": 5.39, "r²SCAN-D4": 5.26, "B2GP-PLYP-D3(BJ)": 5.5}, {"member": "Mo(NtBu)2(NMe2)2", "note": "In the reference determinant of B2GP-PLYP-D3(BJ), Mo(NtBu)2(NMe2)2⁺ at the neutral's structure is a mixture of spins (⟨S²⟩ is 1.03, against 0.75 for a pure doublet), which makes B2GP-PLYP-D3(BJ) less sure.", "ωB97M-V": 7.07, "PBE0-D3(BJ)": 6.76, "r²SCAN-D4": 6.58, "B2GP-PLYP-D3(BJ)": 7.08}], "agreement": {"margin": 0.05, "all methods": {"on_each_member's_sign": {"agree": 3, "disagree": 0}, "on_each_pair's_order": {"agree": 3, "disagree": 0}}, "PBE0-D3(BJ) against ωB97M-V": {"on_each_member's_sign": {"agree": 3, "disagree": 0}, "on_each_pair's_order": {"agree": 3, "disagree": 0}, "mean_difference": -0.247, "mean_absolute_difference_as_percent_of_the_mean_size": 3.8, "mean_absolute_difference_in_changes_between_members_as_percent_of_their_mean_size": 15.4}, "r²SCAN-D4 against ωB97M-V": {"on_each_member's_sign": {"agree": 3, "disagree": 0}, "on_each_pair's_order": {"agree": 3, "disagree": 0}, "mean_difference": -0.37, "mean_absolute_difference_as_percent_of_the_mean_size": 5.7, "mean_absolute_difference_in_changes_between_members_as_percent_of_their_mean_size": 23.5}, "B2GP-PLYP-D3(BJ) against ωB97M-V": {"on_each_member's_sign": {"agree": 3, "disagree": 0}, "on_each_pair's_order": {"agree": 3, "disagree": 0}, "mean_difference": -0.0167, "mean_absolute_difference_as_percent_of_the_mean_size": 1.9, "mean_absolute_difference_in_changes_between_members_as_percent_of_their_mean_size": 26.5}}}, {"quantity": "the adiabatic ionisation energy, in eV", "methods_and_checks": ["Single points in PySCF, in a triple-zeta basis with diffuse functions (quadruple zeta for CCSD(T)), on ωB97X-D3(BJ) structures, with a shared spin–orbit shift and, unless the value is vertical, zero-point energy. A member may never have been made. Each ion has the lowest form that any start reached. Other isomers weren't searched for, and may lie lower. The check that follows covers only the members that are marked as within it. On 23 measured adiabatic ionisation energies of transition metals' compounds (small oxides, carbonyls, Cp compounds and three monofluorides), ωB97M-V is off by a mean of 0.22 eV (2.9%), which passes the limit of 5% that was set beforehand, as do its trends."], "members": [{"member": "Mo(NMe2)2", "ωB97M-V": 5.84, "PBE0-D3(BJ)": 5.78, "r²SCAN-D4": 5.69, "B2GP-PLYP-D3(BJ)": 5.68, "CCSD(T)": 5.8}, {"member": "Mo(NtBu)(NMe2)2", "note": "The methods disagree on the spin of Mo(NtBu)(NMe2)2: the triplet is lower in PBE0-D3(BJ), by up to 0.02 eV. The relaxed Mo(NtBu)(NMe2)2 is taken as the singlet in every method.", "ωB97M-V": 5.68, "PBE0-D3(BJ)": 5.4, "r²SCAN-D4": 5.29, "B2GP-PLYP-D3(BJ)": 5.48}, {"member": "Mo(NtBu)2(NMe2)2", "ωB97M-V": 6.91, "PBE0-D3(BJ)": 6.72, "r²SCAN-D4": 6.57, "B2GP-PLYP-D3(BJ)": 6.86}], "agreement": {"margin": 0.05, "all methods": {"on_each_member's_sign": {"agree": 3, "disagree": 0}, "on_each_pair's_order": {"agree": 3, "disagree": 0}}, "PBE0-D3(BJ) against ωB97M-V": {"on_each_member's_sign": {"agree": 3, "disagree": 0}, "on_each_pair's_order": {"agree": 3, "disagree": 0}, "mean_difference": -0.177, "mean_absolute_difference_as_percent_of_the_mean_size": 2.9, "mean_absolute_difference_in_changes_between_members_as_percent_of_their_mean_size": 17.9}, "r²SCAN-D4 against ωB97M-V": {"on_each_member's_sign": {"agree": 3, "disagree": 0}, "on_each_pair's_order": {"agree": 3, "disagree": 0}, "mean_difference": -0.293, "mean_absolute_difference_as_percent_of_the_mean_size": 4.8, "mean_absolute_difference_in_changes_between_members_as_percent_of_their_mean_size": 19.5}, "B2GP-PLYP-D3(BJ) against ωB97M-V": {"on_each_member's_sign": {"agree": 3, "disagree": 0}, "on_each_pair's_order": {"agree": 3, "disagree": 0}, "mean_difference": -0.137, "mean_absolute_difference_as_percent_of_the_mean_size": 2.2, "mean_absolute_difference_in_changes_between_members_as_percent_of_their_mean_size": 12.2}}}, {"quantity": "the adiabatic electron affinity, in eV", "methods_and_checks": ["Single points in PySCF, in a triple-zeta basis with diffuse functions (quadruple zeta for CCSD(T)), on ωB97X-D3(BJ) structures, with a shared spin–orbit shift and, unless the value is vertical, zero-point energy. A member may never have been made. Each ion has the lowest form that any start reached. Other isomers weren't searched for, and may lie lower. The check that follows covers only the members that are marked as within it. On 36 measured adiabatic electron affinities of transition metals' compounds (mostly oxides and carbonyls, with only two halides), ωB97M-V is off by a mean of 0.20 eV (9.8%), which passes the limit of 12% that was set beforehand, as do its trends."], "members": [{"member": "Mo(NMe2)2", "note": "In the reference determinant of B2GP-PLYP-D3(BJ), Mo(NMe2)2⁻ is a mixture of spins (⟨S²⟩ is 4.14, against 3.75 for a pure quartet), which makes B2GP-PLYP-D3(BJ) less sure.", "ωB97M-V": 0.59, "PBE0-D3(BJ)": 0.31, "r²SCAN-D4": 0.26, "B2GP-PLYP-D3(BJ)": 0.41, "CCSD(T)": 0.58}, {"member": "Mo(NtBu)(NMe2)2", "note": "The methods disagree on the spin of Mo(NtBu)(NMe2)2: the triplet is lower in PBE0-D3(BJ), by up to 0.02 eV. The relaxed Mo(NtBu)(NMe2)2 is taken as the singlet in every method.", "ωB97M-V": 0.64, "PBE0-D3(BJ)": 0.61, "r²SCAN-D4": 0.61, "B2GP-PLYP-D3(BJ)": 0.4}, {"member": "Mo(NtBu)2(NMe2)2", "ωB97M-V": 0.53, "PBE0-D3(BJ)": 0.36, "r²SCAN-D4": 0.34, "B2GP-PLYP-D3(BJ)": 0.03}], "agreement": {"margin": 0.05, "all methods": {"on_each_member's_sign": {"agree": 2, "disagree": 0, "too_close_to_tell": 1}, "on_each_pair's_order": {"agree": 1, "disagree": 1, "too_close_to_tell": 1}}, "PBE0-D3(BJ) against ωB97M-V": {"on_each_member's_sign": {"agree": 3, "disagree": 0}, "on_each_pair's_order": {"agree": 1, "disagree": 0, "too_close_to_tell": 2}, "mean_difference": -0.16, "mean_absolute_difference_as_percent_of_the_mean_size": 27.3, "mean_absolute_difference_in_changes_between_members_as_percent_of_their_mean_size": 227.3}, "r²SCAN-D4 against ωB97M-V": {"on_each_member's_sign": {"agree": 3, "disagree": 0}, "on_each_pair's_order": {"agree": 1, "disagree": 1, "too_close_to_tell": 1}, "mean_difference": -0.183, "mean_absolute_difference_as_percent_of_the_mean_size": 31.3, "mean_absolute_difference_in_changes_between_members_as_percent_of_their_mean_size": 272.7}, "B2GP-PLYP-D3(BJ) against ωB97M-V": {"on_each_member's_sign": {"agree": 2, "disagree": 0, "too_close_to_tell": 1}, "on_each_pair's_order": {"agree": 2, "disagree": 0, "too_close_to_tell": 1}, "mean_difference": -0.307, "mean_absolute_difference_as_percent_of_the_mean_size": 52.3, "mean_absolute_difference_in_changes_between_members_as_percent_of_their_mean_size": 290.9}}}, {"quantity": "the peak of the total cross section for ionisation by electrons, in Å²", "methods_and_checks": ["The binary-encounter-Bethe (BEB) model, on PySCF's Hartree–Fock orbitals with its threshold moved to DFT's ionisation energy, or on G₀W₀'s levels from ωB97X-D3(BJ). Both have core potentials beyond Ne. On 1 measured peak cross section of a transition metal's compound, BEB on Hartree–Fock's levels is off by 0.30 Å² (2.0%), but that is too few to judge."], "members": [{"member": "Mo(NMe2)2", "BEB on Hartree–Fock's levels": 21.0, "BEB on G₀W₀'s levels": 24.8}, {"member": "Mo(NtBu)(NMe2)2", "note": "The methods disagree on the spin of Mo(NtBu)(NMe2)2: the triplet is lower in PBE0-D3(BJ), by up to 0.02 eV. The relaxed Mo(NtBu)(NMe2)2 is taken as the singlet in every method.", "BEB on Hartree–Fock's levels": 33.9, "BEB on G₀W₀'s levels": 39.0}, {"member": "Mo(NtBu)2(NMe2)2", "BEB on Hartree–Fock's levels": 44.8, "BEB on G₀W₀'s levels": 52.5}], "agreement": {"BEB on G₀W₀'s levels against BEB on Hartree–Fock's levels": {"on_each_member's_sign": {"agree": 3, "disagree": 0}, "on_each_pair's_order": {"agree": 3, "disagree": 0}, "mean_difference": 5.53, "mean_absolute_difference_as_percent_of_the_mean_size": 16.6, "mean_absolute_difference_in_changes_between_members_as_percent_of_their_mean_size": 16.4}}}, {"quantity": "the mean static electronic polarisability, in Å³", "methods_and_checks": ["ωB97M-V without its VV10 term, in PySCF, with all electrons in x2c-TZVPPall and diffuse functions. The polarisability is the electronic part alone, from the dipole in small static fields. The check that follows covers only the members that are marked as within it. On 16 measured polarisabilities (of hydrides, halides, three metallocenes and OsO4), ωB97M-V is off by a mean of 0.31 Å³ (3.6%), which passes the limit of 6% that was set beforehand, as do its trends."], "members": [{"member": "Mo(NMe2)2", "ωB97M-V": 19.4}, {"member": "Mo(NtBu)(NMe2)2", "note": "The methods disagree on the spin of Mo(NtBu)(NMe2)2: the triplet is lower in PBE0-D3(BJ), by up to 0.02 eV. The relaxed Mo(NtBu)(NMe2)2 is taken as the singlet in every method.", "ωB97M-V": 27.8}, {"member": "Mo(NtBu)2(NMe2)2", "ωB97M-V": 35.6}]}]}